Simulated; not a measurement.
{"formula": "LaY3Ga2", "space_group": "Pmc2_1", "property": "plasma frequency and Fermi velocity", "method": {"name": "r²SCAN", "program": "The DFT code and BoltzTraP2 26.3.1", "known_error": "In our tests on 28 metals, its plasma frequencies missed the measured ones by 13% in the median and were mostly too high, most of all in the magnets Fe and FeSn, at 1.7 and 2.6 times the measured."}, "notes": ["BoltzTraP2 interpolated the bands from 743 irreducible k-points. The sums over the Fermi surface are at 300 K, without spin–orbit coupling. The plasma frequency is Drude's, unscreened. All electrons are taken to have one mean free path λ, which isn't calculated. Correlations that make electrons heavier are left out.", "These are the figures of the magnetic order that is given, and can change much with that order.", "The remaining notes are on the crystal's structure and ground state.", "r²SCAN can give a metal moments that are too large, or that the real one lacks, and can choose the wrong order."], "caution": "The crystal's structure or ground state is in some doubt; see the notes after the results.", "structure": {"cell": {"a": 4.651, "b": 8.962, "c": 8.067}, "sites": [["La", "2a", 0, 0.0856, 0], ["Y", "2a", 0, 0.3299, 0.3791], ["Y", "2b", 0.5, 0.1837, 0.668], ["Y", "2b", 0.5, 0.4162, 0.0517], ["Ga", "2a", 0, 0.3688, 0.7513], ["Ga", "2b", 0.5, 0.1351, 0.2877]], "relaxed_in": "r²SCAN", "starting_structure": "a calculated one from the Alexandria database"}, "values": {"plasma_frequency_eV": 1.5, "rms_fermi_velocity_1e5_m_per_s": 2.01, "resistivity_times_mean_free_path_1e-16_ohm_m2": 48.7, "lowest_plasma_frequency_eV": 1.29, "highest_plasma_frequency_eV": 1.77, "resistivity_times_mean_free_path_along_best_axis_1e-16_ohm_m2": 37.0, "resistivity_times_mean_free_path_along_worst_axis_1e-16_ohm_m2": 70.1, "spin_polarisation_of_current_percent": 76}, "ground_state": {"method": "r²SCAN", "program": "dft", "energy_above_hull_meV_per_atom": 31, "magnetic_order": "ferromagnetic"}, "notes_on_the_results": {"notes": ["The plasma frequency is 1.77 eV along a, 1.42 along b and 1.29 along c, with a root mean square of 1.50.", "The resistivity times λ is 37.0 × 10⁻¹⁶ Ω m² along a, 49.1 along b and 70.1 along c, with a harmonic mean of 48.7.", "The mean plasma frequency is 1.41 eV for the majority spin and 0.52 eV for the minority spin, which add in squares. In these sums the two spins have 0.58 and 0.02 states per eV and atom, with root-mean-square velocities of 1.92 and 3.99 × 10⁵ m/s. With one relaxation time, the current's spin polarisation is 76%, in favour of the majority spin.", "The remaining notes are on the crystal's structure and ground state.", "The crystal's relaxation moved far from the starting structure."]}, "run_times": {"this_property": ["r²SCAN single point with band energies, 7 runs (12 atoms, 280 k-points, spin-polarised): from 51 s (bands at 117 k-points) to 2.4 min (bands at 743 k-points) on 16 vCPUs (AMD EPYC), summing to 12 min.", "BoltzTraP2, band interpolation and Boltzmann transport, 4 runs (12 atoms, 15 bands): from 4 s (52 irreducible k-points) to 8 s (743 irreducible k-points) on 4 vCPUs (AMD EPYC), summing to 23 s.", "Together these used 3.3 vCPU-hours."]}}